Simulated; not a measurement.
{"material": "amorphous Al₀.₇Zr₀.₃O₁N₀.₄₃ on GaN", "family": "amorphous insulators on GaN and silicon carbide", "design": {"channel": "GaN", "host": "Al", "guest": "Zr", "share": 0.3, "nitrogen": 0.3}, "what": "one cell of amorphous Al₀.₇Zr₀.₃O₁N₀.₄₃", "formula": "Al35Zr15N21O51", "method": "Quenched from the melt with the learned potential PET-MAD, which also gave the vibrations, and relaxed with its cell in r²SCAN (our DFT code). The gap with vibrations is from one snapshot, so its difference from the gap at rest is noisy. A gap is at Γ. It passes over one filled level for every 20 anions, and up to as many empty ones that are spread over fewer than ten atoms. The optical permittivity is from r²SCAN in VASP.", "check_against_measurements": {"summary": "Barriers for holes were compared with 18 photoemission values from three groups, mostly of simple oxides on GaN. A change of insulator within one group's values was 0.63 eV off, against 1.03 eV for predicting no change, but among the metal oxides alone it was hardly better than predicting no change. Barriers for electrons failed the same check (1.6 eV off, no better than no change), and oxynitrides, the interface's own dipole and the other properties are unchecked.", "properties": {"barrier for holes": {"bar": "missed, with an error in a change of 0.63 eV, where 0.5 was allowed and predicting no change gives 1.03", "least_change_taken_as_resolved": "0.65 eV"}}, "failed": {"barrier for electrons": "an error in a change of 1.63 eV, against a bar of 0.50 and 1.60 for predicting no change"}}, "known_limit": "Against 12 measured cases on GaN and SiC, ten of this method's conduction edges were within about 0.8 eV, as often high as low. MgO's was about 3 eV too low, and that of an oxide of Al and Ti 1.5 eV too high. So a change in the barrier for electrons between insulators was no better than predicting none.", "caveats": ["By our own rule, a cell is partly crystallised if its cations' strongest Bragg peak is over half a perfect crystal's. Glassy ones have 0.15 to 0.4 of it, and some lie between.", "The hybrid's gaps of these glasses can miss those of real films by about 2 eV either way. Silica's is 9.9 eV against a measured 8.9 (Afanas'ev and Stesmans, 2000), and MgO's barriers on GaN are 2.3 eV for holes and 0.1 for electrons, against a measured 1.2 and 2.8 (Supardan and colleagues, 2019)."], "quench_ps": 14.1, "partly_crystallised": false, "density_g_cm3": 3.968, "optical_permittivity_zz": 4.027, "gap_ev": {"r2scan": 3.68, "hse06": 4.601, "dielectric_dependent_pbe0": 5.336, "dielectric_dependent_pbe0_with_vibrations": 5.095}, "cations": {"Al": {"anions_around": 4.486, "median_bond_angstrom": 1.844}, "Zr": {"anions_around": 6.133, "median_bond_angstrom": 2.149}}, "largest_force_left_ev_angstrom": 0.05, "structure_from_learned_potential": {"lattice_angstrom": [[11.276, 0.0, 0.0], [0.0, 11.276, 0.0], [0.0, 0.0, 11.276]], "sites_fractional": [["Al", 0.8752, 0.2365, 0.2802], ["O", 0.6517, 0.0332, 0.7952], ["O", 0.6414, 0.3293, 0.4445], ["O", 0.0973, 0.1086, 0.5183], ["Al", 0.193, 0.1498, 0.8115], ["Al", 0.182, 0.4563, 0.211], ["O", 0.27, 0.7332, 0.7171], ["Zr", 0.6585, 0.3879, 0.2695], ["Al", 0.0158, 0.034, 0.1443], ["Al", 0.3987, 0.4537, 0.2842], ["Zr", 0.4626, 0.8786, 0.3926], ["O", 0.6058, 0.8987, 0.5807], ["N", 0.8834, 0.924, 0.5017], ["O", 0.5376, 0.5214, 0.2507], ["O", 0.8109, 0.5762, 0.8336], ["Al", 0.4782, 0.2401, 0.8591], ["Al", 0.0197, 0.9622, 0.8634], ["N", 0.8449, 0.1822, 0.6665], ["Al", 0.2838, 0.8914, 0.7691], ["Al", 0.434, 0.7803, 0.108], ["N", 0.2641, 0.8879, 0.3744], ["Zr", 0.1067, 0.2552, 0.378], ["N", 0.5309, 0.5589, 0.7028], ["N", 0.4499, 0.9164, 0.0113], ["N", 0.9092, 0.5445, 0.0557], ["O", 0.9489, 0.9919, 0.0018], ["O", 0.0882, 0.5964, 0.8921], ["Zr", 0.5423, 0.1633, 0.1391], ["O", 0.7383, 0.7965, 0.3659], ["N", 0.7241, 0.4441, 0.6194], ["Zr", 0.5299, 0.7385, 0.6703], ["O", 0.2762, 0.5544, 0.2926], ["O", 0.9006, 0.7525, 0.9422], ["Al", 0.4047, 0.462, 0.7332], ["O", 0.4485, 0.1335, 0.7388], ["O", 0.2832, 0.0293, 0.8478], ["O", 0.1759, 0.3785, 0.0794], ["O", 0.7331, 0.1769, 0.2968], ["O", 0.3585, 0.1294, 0.4905], ["Al", 0.0822, 0.2563, 0.0559], ["Zr", 0.9564, 0.0453, 0.6143], ["O", 0.9315, 0.2594, 0.4319], ["N", 0.5266, 0.7864, 0.2524], ["Zr", 0.8421, 0.7527, 0.7692], ["Al", 0.3885, 0.2131, 0.6208], ["Al", 0.2717, 0.513, 0.4947], ["Zr", 0.7022, 0.9332, 0.2255], ["Al", 0.2256, 0.0209, 0.4815], ["Al", 0.1292, 0.7066, 0.7854], ["Zr", 0.6154, 0.918, 0.9441], ["N", 0.9892, 0.7072, 0.3581], ["O", 0.2681, 0.4904, 0.6627], ["O", 0.6224, 0.2717, 0.8098], ["O", 0.5046, 0.2405, 0.3098], ["Al", 0.0247, 0.6511, 0.516], ["O", 0.8239, 0.3533, 0.819], ["N", 0.1868, 0.0102, 0.0956], ["Al", 0.2609, 0.9842, 0.2377], ["Al", 0.4754, 0.5039, 0.0106], ["O", 0.6594, 0.0429, 0.0834], ["O", 0.6705, 0.7798, 0.8276], ["O", 0.4488, 0.8886, 0.747], ["O", 0.1047, 0.5874, 0.1632], ["Al", 0.7632, 0.5765, 0.5376], ["Al", 0.1663, 0.3701, 0.6561], ["O", 0.9749, 0.2923, 0.9518], ["Al", 0.6242, 0.1667, 0.4183], ["Al", 0.3356, 0.0401, 0.9972], ["N", 0.1431, 0.8473, 0.8747], ["O", 0.6476, 0.5707, 0.4359], ["O", 0.7454, 0.6009, 0.2117], ["O", 0.9121, 0.9153, 0.7553], ["Zr", 0.9297, 0.5453, 0.2434], ["O", 0.418, 0.4683, 0.4473], ["Zr", 0.1699, 0.7175, 0.2915], ["O", 0.2818, 0.3221, 0.2961], ["Al", 0.3579, 0.1836, 0.3324], ["Al", 0.7395, 0.8555, 0.5151], ["N", 0.7261, 0.8202, 0.0744], ["Zr", 0.8805, 0.3538, 0.5885], ["Zr", 0.9513, 0.4627, 0.8863], ["O", 0.3938, 0.4181, 0.1191], ["O", 0.5966, 0.011, 0.3644], ["Al", 0.032, 0.656, 0.0324], ["O", 0.9124, 0.5357, 0.5056], ["Al", 0.6915, 0.167, 0.7134], ["Al", 0.6215, 0.6558, 0.3008], ["O", 0.4007, 0.0582, 0.2353], ["Al", 0.1699, 0.8549, 0.0413], ["N", 0.0432, 0.7932, 0.1205], ["Al", 0.9048, 0.8466, 0.3577], ["O", 0.0571, 0.4182, 0.2974], ["N", 0.4325, 0.7524, 0.5196], ["N", 0.4221, 0.183, 0.0037], ["O", 0.2382, 0.9258, 0.6114], ["Al", 0.2745, 0.7717, 0.5568], ["O", 0.8356, 0.3886, 0.2579], ["O", 0.1997, 0.2221, 0.9484], ["Al", 0.3153, 0.3244, 0.0091], ["O", 0.4632, 0.3477, 0.6304], ["O", 0.6273, 0.3122, 0.1157], ["O", 0.2493, 0.2422, 0.6956], ["N", 0.1853, 0.6541, 0.485], ["Zr", 0.6692, 0.4503, 0.7961], ["N", 0.0193, 0.3722, 0.7159], ["O", 0.2789, 0.7933, 0.1465], ["N", 0.4103, 0.397, 0.8839], ["Al", 0.5396, 0.0077, 0.6829], ["O", 0.4539, 0.6538, 0.0255], ["O", 0.2096, 0.1086, 0.3317], ["Al", 0.9445, 0.2354, 0.8013], ["O", 0.7473, 0.7183, 0.6049], ["O", 0.6074, 0.1306, 0.5798], ["O", 0.1727, 0.3785, 0.4991], ["Al", 0.5607, 0.4428, 0.5339], ["O", 0.6308, 0.5118, 0.9714], ["Zr", 0.7499, 0.6382, 0.0227], ["Al", 0.8957, 0.857, 0.073], ["N", 0.0438, 0.103, 0.7863], ["O", 0.0094, 0.6942, 0.6745], ["N", 0.8898, 0.9468, 0.2273], ["N", 0.011, 0.1912, 0.1946]]}, "structure_after_r2scan": {"lattice_angstrom": [[11.533, -0.029, 0.214], [-0.029, 11.274, 0.021], [0.214, 0.021, 11.022]], "sites_fractional": [["Al", 0.8784, 0.2343, 0.2856], ["O", 0.6487, 0.0304, 0.7992], ["O", 0.6341, 0.3361, 0.4312], ["O", 0.0935, 0.1122, 0.5169], ["Al", 0.1895, 0.1512, 0.8124], ["Al", 0.18, 0.4604, 0.2131], ["O", 0.2768, 0.734, 0.706], ["Zr", 0.6607, 0.3963, 0.2555], ["Al", 0.0249, 0.0375, 0.146], ["Al", 0.3975, 0.4545, 0.2823], ["Zr", 0.4569, 0.8851, 0.3667], ["O", 0.6078, 0.8795, 0.6016], ["N", 0.8763, 0.9262, 0.5083], ["O", 0.5366, 0.5228, 0.2491], ["O", 0.814, 0.5765, 0.8346], ["Al", 0.4781, 0.243, 0.8565], ["Al", 0.0245, 0.9613, 0.8617], ["N", 0.8446, 0.1821, 0.6753], ["Al", 0.2772, 0.8948, 0.7635], ["Al", 0.4311, 0.7813, 0.0985], ["N", 0.2472, 0.884, 0.3778], ["Zr", 0.1083, 0.2539, 0.3767], ["N", 0.5268, 0.5576, 0.6883], ["N", 0.4603, 0.924, 0.0103], ["N", 0.9102, 0.5483, 0.0597], ["O", 0.9594, 0.9916, 0.0056], ["O", 0.0938, 0.592, 0.8914], ["Zr", 0.5381, 0.1538, 0.136], ["O", 0.739, 0.8034, 0.3659], ["N", 0.7245, 0.4389, 0.619], ["Zr", 0.4883, 0.737, 0.6579], ["O", 0.2733, 0.552, 0.2948], ["O", 0.9133, 0.7514, 0.9453], ["Al", 0.4031, 0.4597, 0.7269], ["O", 0.4513, 0.1342, 0.7389], ["O", 0.2788, 0.0317, 0.8456], ["O", 0.182, 0.3803, 0.0826], ["O", 0.7456, 0.1574, 0.3051], ["O", 0.3531, 0.1233, 0.4934], ["Al", 0.085, 0.2634, 0.0558], ["Zr", 0.9524, 0.0466, 0.6163], ["O", 0.9328, 0.2579, 0.4364], ["N", 0.5235, 0.7792, 0.2406], ["Zr", 0.8485, 0.7526, 0.7682], ["Al", 0.3856, 0.2101, 0.6219], ["Al", 0.2674, 0.5163, 0.4891], ["Zr", 0.7243, 0.9523, 0.2375], ["Al", 0.2184, 0.0233, 0.482], ["Al", 0.1361, 0.7009, 0.7804], ["Zr", 0.6303, 0.9199, 0.9549], ["N", 0.9856, 0.7064, 0.3608], ["O", 0.267, 0.4897, 0.663], ["O", 0.6221, 0.2721, 0.81], ["O", 0.5041, 0.2239, 0.3105], ["Al", 0.0202, 0.6466, 0.5167], ["O", 0.8215, 0.3549, 0.8282], ["N", 0.1901, 0.0114, 0.0924], ["Al", 0.2564, 0.9769, 0.2361], ["Al", 0.4706, 0.51, 0.0037], ["O", 0.6689, 0.0479, 0.0856], ["O", 0.6907, 0.7725, 0.8589], ["O", 0.4349, 0.8944, 0.7426], ["O", 0.1036, 0.5863, 0.1629], ["Al", 0.7613, 0.5738, 0.5362], ["Al", 0.1655, 0.3705, 0.6563], ["O", 0.9767, 0.2971, 0.9564], ["Al", 0.6234, 0.1673, 0.4166], ["Al", 0.3392, 0.0395, 0.9918], ["N", 0.1457, 0.8447, 0.8693], ["O", 0.6414, 0.5807, 0.4432], ["O", 0.7417, 0.5923, 0.2154], ["O", 0.9175, 0.9158, 0.759], ["Zr", 0.9293, 0.541, 0.2488], ["O", 0.4138, 0.4734, 0.4461], ["Zr", 0.1641, 0.7174, 0.2882], ["O", 0.2869, 0.3174, 0.2987], ["Al", 0.3568, 0.178, 0.3347], ["Al", 0.7379, 0.8483, 0.5229], ["N", 0.7431, 0.8266, 0.0899], ["Zr", 0.8823, 0.3543, 0.5924], ["Zr", 0.9493, 0.4657, 0.8871], ["O", 0.3966, 0.4204, 0.118], ["O", 0.593, 0.0081, 0.3664], ["Al", 0.0336, 0.6567, 0.0309], ["O", 0.9093, 0.5306, 0.4994], ["Al", 0.6914, 0.1646, 0.7144], ["Al", 0.6178, 0.6566, 0.2999], ["O", 0.3992, 0.0405, 0.2428], ["Al", 0.1717, 0.8562, 0.038], ["N", 0.0506, 0.7916, 0.1233], ["Al", 0.9071, 0.8464, 0.3643], ["O", 0.0556, 0.4175, 0.2996], ["N", 0.4194, 0.7624, 0.5006], ["N", 0.4188, 0.1842, 0.0056], ["O", 0.2233, 0.9281, 0.6124], ["Al", 0.2617, 0.7835, 0.5359], ["O", 0.8353, 0.3834, 0.2579], ["O", 0.2014, 0.2274, 0.9474], ["Al", 0.3174, 0.3254, 0.0111], ["O", 0.4609, 0.3435, 0.6248], ["O", 0.629, 0.3007, 0.1135], ["O", 0.2482, 0.2434, 0.6943], ["N", 0.1777, 0.6543, 0.4825], ["Zr", 0.6709, 0.4506, 0.7985], ["N", 0.0178, 0.3717, 0.7162], ["O", 0.2808, 0.8038, 0.1465], ["N", 0.4125, 0.398, 0.8815], ["Al", 0.5398, 0.0031, 0.6869], ["O", 0.4305, 0.656, 0.0107], ["O", 0.2113, 0.1072, 0.329], ["Al", 0.9427, 0.2356, 0.8072], ["O", 0.771, 0.7132, 0.6047], ["O", 0.6154, 0.124, 0.5785], ["O", 0.1704, 0.3815, 0.4967], ["Al", 0.5545, 0.4503, 0.531], ["O", 0.6254, 0.5257, 0.9741], ["Zr", 0.7542, 0.6479, 0.0216], ["Al", 0.907, 0.8564, 0.0796], ["N", 0.0437, 0.1059, 0.7873], ["O", 0.0138, 0.6888, 0.6782], ["N", 0.9052, 0.9502, 0.2341], ["N", 0.0165, 0.1938, 0.1978]]}, "run_times": ["r²SCAN and HSE06 on the channel's crystal in our DFT code (4 atoms): 11 s on 16 vCPUs (Intel Xeon).", "melt, quench and vibrations of the glass with PET-MAD, 6 runs (122 atoms): 2,554 to 2,665 s each on 4 vCPUs (AMD EPYC).", "r²SCAN relaxation of the glass in our DFT code, 6 runs (122 atoms): 115 to 336 s each on 16 vCPUs (AMD EPYC, Intel Xeon).", "levels of the glass in our DFT code, once with HSE06 and twice with dielectric-dependent PBE0, 6 runs (122 atoms): 195 to 319 s each on 16 vCPUs (AMD EPYC, Intel Xeon).", "melt and quench of the insulator on the channel with PET-MAD, 10 runs (305 atoms): 1,423 to 2,037 s each on 16 vCPUs (AMD EPYC).", "r²SCAN relaxation of the stack in our DFT code, 10 runs (395 atoms): 333 to 900 s each on 16 vCPUs (AMD EPYC, Intel Xeon)."]}